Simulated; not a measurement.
{"formula": "K4PaTa3O12", "space_group": "Im-3m", "property": "refractive index and optical absorption", "method": {"name": "r²SCAN by independent particles, moved to HSE06's gap, without excitons, local fields, phonons or spin–orbit coupling", "program": "dft", "known_error": "In our tests on 54 crystals with direct gaps over 1.2 eV, it missed the refractive index measured below the gap by 3% on average, while Abbe numbers were about a quarter too high, and absorption near the edge was often only half the measured."}, "notes": ["If p, d or f levels of Pa form a band edge, spin–orbit coupling mixes them, which can brighten a weak or forbidden transition, though not one that parity forbids. r²SCAN misplaces the f levels of Pa, so the transitions from or to them are unreliable.", "The onsets share the error of HSE06's gap. In our three tests on gaps that end in an empty f level, HSE06 without spin–orbit coupling lay 0 to 1.1 eV above the measured optical gap.", "The remaining notes are on the crystal's structure and ground state.", "Few compounds of Pa have been made, so a missing competing phase is likelier than usual.", "Where empty 5f levels set the gap, that in r²SCAN can be far narrower than a hybrid functional's, and we haven't tested it against measurement.", "With spin–orbit coupling a gap in r²SCAN is usually too narrow, so it needn't be nearer the real one than the gap without."], "caution": "Some of these results are doubtful; see the notes after them.", "values": {"refractive_index_at_long_wavelengths": 2.06, "electronic_permittivity": 4.25, "refractive_index_at_589_nm": 2.12, "abbe_number": 25, "onset_of_direct_absorption_at_1_per_μm_eV": 4.41, "onset_above_band_gap_eV": 0.27, "onset_of_direct_absorption_at_10_per_μm_eV": 4.99, "direct_absorption_at_589_nm_per_μm": 0, "efficiency_of_an_ideal_solar_cell_0.5_μm_thick_by_direct_absorption_percent": 0.0}, "structure": {"cell": {"a": 8.171}, "sites": [["K", "8c", 0.25, 0.25, 0.25], ["Pa", "2a", 0, 0, 0], ["Ta", "6b", 0, 0.5, 0.5], ["O", "12d", 0.25, 0, 0.5], ["O", "12e", 0.2618, 0, 0]], "relaxed_in": "r²SCAN", "starting_structure": "a calculated one from the Alexandria database"}, "ground_state": {"method": "r²SCAN", "program": "dft", "energy_above_hull_meV_per_atom": 33, "magnetic_order": "none"}, "notes_on_the_results": {"notes": ["Every transition is moved up by 0.95 eV, which makes the least direct gap 4.17 eV, as in HSE06. The band gap in HSE06 is 4.14 eV, and without phonons nothing is absorbed between the two. The calculated cell is nearly 4 copies of a smaller one, whose bands it folds together, so the least direct gap here may be an indirect gap of that smaller cell.", "The transition across r²SCAN's least direct gap, at Γ in this cell's folded zone, is forbidden or nearly so: its Kane energy 2|p|²/m is under 0.01 eV. The first transition at that point whose mean Kane energy is 1 eV or more lies 0.74 eV higher.", "Up to 11 eV, the mean ε₂, smoothed by 0.1 eV, has peaks of 5.9 at 6.1 eV, 5.2 at 6.6 eV and 4.1 at 9.4 eV.", "Spin–orbit coupling, which is left out, narrows the band gap by 0.14 eV, and may move the onsets by as much."]}, "run_times": {"this_property": ["HSE06 single point with band energies (20 atoms, 3×3×3 k-mesh, bands at 3 k-points): 73 s on 16 vCPUs (Intel Xeon).", "r²SCAN single point with independent-particle optics (20 atoms, 4×4×4 k-mesh, 167 bands, k·p interpolation between the k-points): 69 s on 4 vCPUs (Intel Xeon).", "r²SCAN single point with independent-particle optics (20 atoms, 4×4×4 k-mesh, 1 k-point for the optics, 59 empty bands): 19 s on 4 vCPUs (Intel Xeon).", "Together these used 25 vCPU-minutes."]}}